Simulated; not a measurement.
{"property": "XPS core-level shifts at a defect", "host": "silicon", "formula": "Si", "space_group": "Fd-3m", "defect": "In on a site of Si next to an interstitial Si", "symbol": "In_Si–Si_i(+1)", "charge": 1, "series": ["Core-level shifts of In in silicon", "Core-level shifts of the host's atoms around a guest on a site of Si next to an interstitial Si in silicon"], "method": "Every value is calculated by DFT, and not measured, in the plane-wave PAW program VASP 6.6.1. The cell has 216 sites, on a lattice from r²SCAN in our DFT code, with one mean-value k-point, a cutoff of 320 eV and the PAW files In_d and Si_GW. The start is the lowest state of this charge in an earlier search of many sites, shapes and spins, in r²SCAN and HSE06. Its relaxation is in the meta-GGA r²SCAN, as a closed shell. That state's bonds, charges and core levels are used to choose at most three atoms, within 5.5 Å of the defect. On that structure, r²SCAN, the screened hybrid HSE06 and the GGA PBEsol give each one's binding energy as the difference of two total energies (ΔSCF), without and with a whole core hole. Its electron leaves the cell, the valence electrons relax, and the atoms and the other core electrons are held. The hole has no spin, and there is no spin–orbit coupling. Such an energy holds a constant of the PAW file, so only its shift is given, from a reference in the same supercell. Our own code aligns each cell with the perfect one by its far atoms' core levels, and takes out the potential of a charged defect's images, as Kumagai and Oba's point charges (Phys. Rev. B 89, 195205) in the crystal's calculated static permittivity. The warm-ups start from neutral atoms' density, which in a charged cell draws a harmless warning from VASP's mixer (BRMIX).", "definitions": "A positive shift is to a higher binding energy. It's that between two peaks of one sample, with one Fermi level, in the limit of few defects. A defect that moves the Fermi level also moves all the peaks together, which isn't counted. A charged defect's own potential is counted, with no screening by free carriers or by a nearby defect of the other sign. The initial-state part is from the Kohn–Sham core level in the ground state, and the screening part is the rest, which is negative where the electrons screen the hole better than at the reference. The final state is the one that an SCF with a closed shell reached, and there are no satellites, widths or intensities. Few atoms lie beside a dilute defect, so a shift doesn't show that its peak could be seen. A small v is a vacancy.", "lab_check": "This method missed its lab check, whose mark was a mean miss of 25%. On 36 shifts of a host's atom with one or two known bonds changed, r²SCAN's mean miss was 0.63 eV, or 56% of the measured shifts' mean size (59% in HSE06 and 52% in PBEsol). Of the 34 that were measured at 0.3 eV or more, it gave 33 the right sign and 1 almost no shift, but it gave the smaller shift of Si–H in silicon the wrong sign. All are lines of O, C, Si, Ge or As, so no metal's line was checked, and none was measured at a lone defect in a bulk crystal. They are of the same bond at a surface, at an interface or in a film, where its strain, screening and charge differ. Our shift was too large in 13 of the 14 where our defect was charged (mostly O–H), and too small in 15 of the 22 where it was neutral. On 6 shifts between two forms of a guest, mostly in heavily doped or implanted samples, r²SCAN's mean miss was 2.55 eV (89%), with every sign right. Most of that miss is from two shifts in SiO₂ between forms of opposite charge, which it made about 2.5 times too large.", "known_error": "In our tests in r²SCAN, a cell about twice as large moved 35 shifts at 16 charged defects by a mean 0.02 eV (1.5% of their mean size) and at most 0.08, and 12 shifts at 6 neutral ones by a mean 0.04 eV (6%) and at most 0.15, at a deep defect in silicon. A cutoff of 600 eV with harder PAW files for the light elements moved 20 shifts by a mean 0.01 eV (0.7%). Like atoms' core levels in the perfect cells differ by up to 0.04 eV, and mostly by under 0.01, so a shift of under 0.1 eV means little. Searching 61 defects again, with three times the random moves, found a lower state at 7 of their 183 stable charges (4%).", "notes": ["With one k-point, atoms that should be alike beside a deep defect in silicon can differ in their places and shifts, and the most shifted of them is the one given. ", "In our tests on a few gas molecules, the frozen core of this PAW file for Si made Si 2p shifts about 10% larger than all-electron ΔSCF's in PySCF with bonds to F or Cl, and about 20% with bonds to O."], "lines": [{"line": "In 3d", "atom": "In1", "which": "the defect's own In", "neighbours_in_r²SCAN": "5 Si at 2.42 to 2.72 Å", "against": "the line of In_Si(-1) in the same crystal", "note": "With the hole the far atoms feel only part of the charge that they do of a hole in the perfect crystal (68% in PBEsol). So some charge may have fallen towards that hole, or another final state may lie close by, and this shift is less sure.", "shift_eV": {"r²SCAN": 1.62, "HSE06": 1.68, "PBEsol": 1.48}, "agreement_between_methods": "The three methods agree on the sign. They span 0.20 eV, or 13% of their mean size.", "parts_in_r²SCAN_eV": {"initial_state": 1.64, "screening": -0.02}, "alignment_and_images_included_in_r²SCAN_eV": 0.48, "reference_sites_in_r²SCAN": [{"neighbours": "4 Si at 2.52 Å"}]}, {"line": "Si 2p", "atom": "Si2", "which": "part of the defect itself, on no site of Si's own or sharing one", "neighbours_in_r²SCAN": "1 In at 2.49 Å and 9 Si at 2.59 to 3.00 Å", "against": "the line of Si in the perfect crystal", "shift_eV": {"r²SCAN": 1.07, "HSE06": 1.18, "PBEsol": 0.98}, "agreement_between_methods": "The three methods agree on the sign. They span 0.20 eV, or 19% of their mean size.", "parts_in_r²SCAN_eV": {"initial_state": 1.22, "screening": -0.15}, "alignment_and_images_included_in_r²SCAN_eV": 0.29, "reference_sites_in_r²SCAN": [{"neighbours": "4 Si at 2.36 Å"}]}], "structure_in_r²SCAN": {"shape": "One In lies 0.50 Å from a 4-fold site of Si, with 5 Si at 2.42 to 2.72 Å. One Si lies between the sites, with 1 In at 2.49 Å and 9 Si at 2.59 to 3.00 Å. Those two atoms are 2.49 Å apart.", "largest_force_eV_per_Å": 0.02, "triplet_above_the_closed_shell_at_this_structure_and_k_point_eV": 1.06, "nearest_and_most_shifted_atoms": {"columns": "atom, x, y and z (Å from the defect's middle), and initial-state shift (eV; In 3d and Si 2p) from its own site in the perfect crystal, or for one of the defect's own atoms from its reference", "rows": ["In1 -0.719 -0.718 0.720 +1.64", "Si2 0.719 0.718 -0.720 +1.22", "Si3 -2.119 -2.120 2.118 +0.22", "Si4 1.032 -1.834 -1.033 +0.50", "Si5 -1.834 1.032 -1.033 +0.50", "Si6 1.033 1.033 1.834 +0.50", "Si7 2.381 -0.426 -2.383 +0.56", "Si8 -0.426 2.381 -2.383 +0.56", "Si9 2.382 2.382 0.424 +0.56", "Si10 0.946 3.703 -0.948 +0.46", "Si11 0.946 0.945 -3.705 +0.46", "Si12 3.704 0.946 -0.948 +0.46", "Si13 -3.253 -0.434 3.252 +0.27", "Si14 -0.434 -3.253 3.252 +0.27", "Si15 -3.253 -3.253 0.432 +0.27", "Si16 -0.434 2.313 3.156 +0.35"]}, "references": {"In_Si(-1)": "One In lies on a 4-fold site of Si, with 4 Si at 2.52 Å."}, "primitive_cell_Å": ["0.0000 2.7221 -2.7221", "-2.7221 -2.7221 0.0000", "0.0000 2.7221 2.7221"], "supercell_matrix": [[-3, -6, -3], [-3, 0, 3], [-3, 0, -3]], "nearest_image_Å": 16.3}, "run_times": ["r²SCAN relaxation in VASP, with core levels and a triplet's single point, 2 runs (216 to 217 atoms): 1,039 to 1,654 s each on 16 vCPUs (AMD EPYC, Intel Xeon).", "r²SCAN relaxation of the perfect cell in VASP, with core levels and Bader charges (216 atoms): 466 s on 16 vCPUs (AMD EPYC).", "r²SCAN single point in VASP, and its Bader charges in critic2 (216 atoms): 447 s on 16 vCPUs (Intel Xeon).", "r²SCAN single points without a core hole and with each, in VASP, from a semilocal warm-up, 3 runs (216 to 217 atoms): 488 to 2,796 s each on 16 vCPUs (AMD EPYC, Intel Xeon).", "HSE06 single point without a core hole, in VASP, from a semilocal warm-up, 3 runs (216 to 217 atoms): 1,055 to 1,316 s each on 16 vCPUs (AMD EPYC, Intel Xeon).", "HSE06 single point with a core hole, in VASP, from a semilocal warm-up, 4 runs (216 to 217 atoms): 870 to 1,389 s each on 16 vCPUs (AMD EPYC).", "PBEsol single points without a core hole and with each, in VASP, from a semilocal warm-up, 3 runs (216 to 217 atoms): 297 to 798 s each on 16 vCPUs (AMD EPYC).", "PBEsol single point without a core hole, in VASP, from a semilocal warm-up (216 atoms): 156 s on 16 vCPUs (AMD EPYC)."]}